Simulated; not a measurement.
{"formula": "In2Se2S", "space_group": "I4_1md", "property": "point defect", "of": {"defect": "Mg on In's site"}, "method": {"name": "HSE06 supercell at one k-point, with the atoms held where r²SCAN+rVV10 left them after a search in PBEsol, and corrected for its size", "program": "VASP 6.6.1, with our DFT code for the band gap and the permittivities, and pydefect 0.10.1 for the correction", "known_error": "Only two deep acceptors' levels were checked, which were 0.06 and 0.13 eV deeper than measured; it binds localised holes less deeply than our study in r²SCAN, by up to 2 eV in the widest gaps."}, "notes": ["Charges from +1 to −1 were calculated, in a supercell of 50 atoms whose images lie 12.0 Å apart. There, at one mean-value k-point, away from Γ, VASP relaxed ten defect structures with PBEsol, and then, with r²SCAN+rVV10, the best at each charge that the defect held. A relaxation stops, often at its first step in the second functional, once it is predicted to gain under 4 meV more in the first or 8 meV in the second, and that gain is counted. One that runs out of steps may have up to 50 meV left. The size correction (after Kumagai and Oba) uses a static permittivity of 7.1 to 8.3 by axis.", "This Mg has no valence electron left to give once the defect's charge is −1, so at +1 the further holes are on the host's atoms. Only the nearest neighbours are listed, so longer bonds may be left out.", "The remaining notes are on the crystal's structure and ground state.", "The gap in r²SCAN+rVV10 is typically 20 to 30% too narrow, by our tests."], "caution": "Some of these results are doubtful; see the notes after them.", "structure": {"cell": {"a": 7.421, "c": 11.952}, "sites": [["In", "8b", 0, 0.2388, 0], ["Se", "8b", 0, 0.24, 0.2171], ["S", "4a", 0, 0, 0.6297]], "relaxed_in": "r²SCAN+rVV10", "starting_structure": "a calculated one from the Alexandria database"}, "values": {"host_band_gap_eV": 2.35, "stable_charges": null, "transition_levels": [{"charges": "+1/0", "above_valence_band_eV": null, "below_conduction_band_eV": null}, {"charges": "0/-1", "above_valence_band_eV": null, "below_conduction_band_eV": null}]}, "ground_state": {"method": "r²SCAN+rVV10", "program": "our DFT code", "energy_above_hull_meV_per_atom": 86, "magnetic_order": "none"}, "notes_on_the_results": {"notes": ["VASP then ran HSE06 on three of the defect's structures and on the perfect cell, with the atoms held. Those are the states that were stable in r²SCAN or might become so, and the hybrid hasn't tested any other charge. The valence-band top is the perfect cell's highest level, moved by r²SCAN's step from its k-point to the true top, and the gap of 2.4 eV is HSE06's by our DFT code.", "As the Fermi level rises through the gap, the defect's charge seems to go from +1 to 0, then −1. (+1/0) isn't settled: at a charge of 0, the study in r²SCAN, with self-interaction taken out, traps its hole, and the hybrid binds it less than that study does, and by under 0.6 eV if at all, on a structure from that study. The charge of +1 may not be stable at all, since the state at a charge of 0 may lie lower. (0/−1) isn't settled: at a charge of 0, the study in r²SCAN, with self-interaction taken out, traps its hole, and the hybrid binds it less than that study does, and by under 0.6 eV if at all, on a structure from that study. Whatever that state's energy, the charges +1 and −1 cross 0.40 eV above the valence-band top and 1.95 eV below the conduction-band bottom, so the acceptor level is at least that deep.", "Counting from the valence-band top, the study from r²SCAN+rVV10's energies, in the same gap, has (0/−1) at 0.74 eV. That study's energy at a charge of 0 isn't plain r²SCAN's, whose self-interaction tends to spread a carrier. The trapped hole's energy is taken from its orbital, as calculated in the same structure without that carrier.", "At a charge of −1, it has 1 S at 2.36 Å and 3 Se at 2.57 to 2.64 Å, where In had 1 S at 2.41 Å and 3 Se at 2.60 to 2.65 Å. At a charge of +1, it has 1 S at 2.48 Å and 3 Se at 2.52 to 2.63 Å, where In had 1 S at 2.41 Å and 3 Se at 2.60 to 2.65 Å, and lies 0.4 Å off the site, and one In atom has moved 1.7 Å towards the defect's site, and two S have formed a bond of 2.09 Å.", "With self-interaction taken out, the study in r²SCAN traps a hole 0.74 eV from the valence-band top, at a charge of 0. Methods can differ by half an eV or more on such a carrier, even on one structure.", "These further numbers aren't settled. A state at a charge of 0 isn't counted, since a carrier is bound less than in r²SCAN with its self-interaction taken out. If it is counted, then by HSE06's own states, at +1, 0 and −1, (+1/0) lies 0.36 eV above the valence-band top, and (0/−1) lies 0.44 eV above the valence-band top.", "No starting structure put a second hole into the first one's distortion, so a state with two may lie lower than any here, which would deepen its level or add one."]}, "run_times": {"this_property": ["Our DFT code, r²SCAN single point, 2 runs (10 atoms): 5 s (3×3×3 k-mesh) and 13 s (5×5×5 k-mesh) on 4 vCPUs (Intel Xeon).", "Our DFT code, r²SCAN single point with band energies, 4 runs (10 atoms): from 9 s (3×3×3 k-mesh, bands at 8 k-points) to 32 s (3×3×3 k-mesh, bands at 42 k-points) on 4 vCPUs (Intel Xeon), summing to 72 s.", "Our DFT code, HSE06 single point with band energies (10 atoms, 3×3×3 k-mesh, bands at 2 k-points): 61 s on 16 vCPUs (AMD EPYC).", "Our DFT code, r²SCAN DFPT Γ-point phonons, permittivity and Born charges with their ground state (10 atoms, 75 k-points, further k-points of its own for the field's response): 85 s on 4 vCPUs (AMD EPYC 9R45).", "pydefect, finite-size charge corrections, 19 runs: 2 to 4 s each on 4 vCPUs, summing to 47 s.", "Its runs, timed or not, include those on the perfect crystal, and the semilocal search for the defect's structures."]}}